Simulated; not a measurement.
{"formula": "MgPdPtZn", "space_group": "I-4m2", "property": "relaxed structure and formation energy", "method": {"name": "r²SCAN", "program": "our DFT code", "known_error": "On alloys and other crystals with few anions or none in our tests, it missed measured formation enthalpies by 0.05 eV per atom and volumes by 1.5% on average. Its competing phases and elements may have used any of our builds. Put on one zero, their energies agreed within 0.13 meV per atom in nine of ten, but about one magnetic run in fifty ended in another state."}, "notes": ["A learned potential took the relaxation's first steps, and DFT finished it. No distortion of lower symmetry was looked for, except any that an order of spins or orbitals brings, so the crystal may be unstable against one.", "The values with spin–orbit coupling rest on a further run, with no atom moved. All the others leave it out. In our tests on six compounds, our DFT code and VASP differed by 0.01 eV per atom on average in the coupling's effect on the formation energy.", "The hull is built from a list of measured and predicted phases of these elements, in the same method. Most of those were relaxed by a learned potential and then loosely by DFT, which in a few left the potential's cell as it was.", "In our tests the cohesive energies of 22 transition metals missed by 0.4 eV per atom on average, and a compound carries its elements' errors in proportion.", "The states at the Fermi level are averaged over about 0.1 eV.", "Our list of phases has no other structure of this formula, so none was compared."], "values": {"formation_energy_eV_per_atom": -0.735, "energy_above_hull_meV_per_atom": 19, "cohesive_energy_eV_per_atom": 3.98, "band_gap_eV": 0.0, "states_at_fermi_level_per_eV_per_atom": 0.2, "unenhanced_sommerfeld_coefficient_mJ_per_K2_per_mol_of_atoms": 0.47, "density_g_per_cm3": 11.06, "volume_Å3_per_atom": 14.69, "magnetic_order": "none", "formation_energy_with_spin_orbit_eV_per_atom": -0.713, "band_gap_with_spin_orbit_eV": 0.0, "states_at_fermi_level_with_spin_orbit_per_eV_per_atom": 0.2, "dimensions_of_bonding": 3, "is_polar": false, "nearest_neighbours_Å": {"Mg–Pd": 2.69, "Mg–Pt": 2.69, "Pd–Zn": 2.69}, "neighbours": {"Mg": "4 Pd at 2.69 Å, 4 Pt at 2.69 Å and 4 Zn at 2.93 Å [cuboctahedron]", "Pd": "4 Mg at 2.69 Å, 4 Zn at 2.69 Å and 4 Pt at 2.93 Å [cuboctahedron]", "Pt": "4 Mg at 2.69 Å, 4 Zn at 2.69 Å and 4 Pd at 2.93 Å [cuboctahedron]", "Zn": "4 Pd at 2.69 Å, 4 Pt at 2.69 Å and 4 Mg at 2.93 Å [cuboctahedron]"}, "lowest_mixture_of_other_formulas": [{"formula": "MgPt", "space_group": "P4/mmm", "share_of_atoms": 0.5, "formation_energy_eV_per_atom": -0.912, "structure_is_by_analogy": true}, {"formula": "PdZn", "space_group": "P4/mmm", "share_of_atoms": 0.5, "formation_energy_eV_per_atom": -0.596, "structure_is_from": "the Materials Project"}], "energy_above_that_mixture_meV_per_atom": 19}, "structure": {"cell": {"a": 4.143, "c": 6.843}, "sites": [["Mg", "2a", 0, 0, 0], ["Pd", "2c", 0, 0.5, 0.25], ["Pt", "2d", 0, 0.5, 0.75], ["Zn", "2b", 0, 0, 0.5]], "relaxed_in": "r²SCAN", "before_relaxation": {"source": "a calculated one from the Open Quantum Materials Database", "space_group": "I-4m2", "cell": {"a": 4.158, "c": 6.99}, "sites": [["Mg", "2a", 0, 0, 0], ["Pd", "2c", 0, 0.5, 0.25], ["Pt", "2d", 0, 0.5, 0.75], ["Zn", "2b", 0, 0, 0.5]]}}, "notes_on_the_results": {"notes": ["The formation energy is relative to hcp Mg, fcc Pd (ferromagnetic in r²SCAN, unlike the real metal; the moments lower that metal by about 10 meV per Pd atom), fcc Pt and hcp Zn.", "No lower state came from starting with parallel spins."]}, "run_times": {"relaxation_and_ground_state": ["The learned potential PET-MAD, first guess at the structure, which DFT may not use (4 atoms): 12 s on 4 vCPUs (AMD EPYC).", "Our DFT code, r²SCAN single point, 4 runs (4 atoms): from 8 s (144 k-points, spin-polarised) to 9 s (600 k-points, spin-polarised, light settings) on 4 vCPUs (AMD EPYC), summing to 34 s.", "Our DFT code, r²SCAN relaxation (4 atoms, 9×9×9 k-mesh, 5 steps): 13 s on 4 vCPUs (AMD EPYC).", "Our DFT code, r²SCAN relaxation (4 atoms, 3,888 k-points, 6 steps): 12 s on 16 vCPUs (AMD EPYC).", "Our DFT code, r²SCAN single point with band energies (4 atoms, 800 k-points, bands at 301 k-points): 20 s on 4 vCPUs (AMD EPYC).", "Our DFT code, r²SCAN single point with density of states (4 atoms, 14×14×14 k-mesh): 23 s on 4 vCPUs (AMD EPYC).", "Our DFT code, r²SCAN+SOC single point with density of states (4 atoms, 14×14×14 k-mesh): 21 s on 16 vCPUs (AMD EPYC).", "Together these used 16 vCPU-minutes."]}}